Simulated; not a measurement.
{"fragment": "ring-C6", "formula": "C6", "abbreviations": {"ring-C6": "a ring of bare carbon atoms, C6"}, "face": "Mo(110)", "about": "Part of a survey of atoms and small clusters of C, B, Si and P, some with N or O, which a precursor or co-reactant might leave in the thermal atomic layer deposition of Mo on itself. The slab was cut from the crystal at rev-vdW-DF2's lattice (a = 3.149 Å), and is 6.7 Å thick, with its lowest 50% of atoms held. In rev-vdW-DF2's tests of this slab with Cl, CO and an adatom, a finer k-mesh than the energies' moved an energy of adsorption by up to 0.03 eV (1.5%), a wider cell (where the site was the same) by 0.02 eV (0.8%), and more held layers by 0.02 eV (0.9%), where the percentages are of those energies' mean size. ", "method": "Plane-wave PAW DFT. rev-vdW-DF2 made the structures and vibrations, from starts that learned potentials proposed, and r²SCAN+rVV10, optB88-vdW and RPBE are single points on those structures. optB88-vdW is close kin to rev-vdW-DF2, so their agreement shows little, and RPBE has no dispersion, so it binds large fragments too weakly. A star marks what is adsorbed. Each fragment is alone in its cell on a clean face, where a film that grows is crowded and rough. Energies are electronic, with no zero-point energy unless they say so. The slab is Mo64, with its lowest 32 atoms held, in a cell of 1.12 nm² by 22.5 Å, with a dipole correction. Its k-mesh is 2×2 shifted for structures and 3×3 for energies, which are extrapolated from a Gaussian smearing of 0.2 eV. Each energy had a search for lower electronic states. rev-vdW-DF2's also tested for a magnet, and the other methods have spin only where it found one. Free molecules and solids were relaxed in rev-vdW-DF2 too, in cells and meshes of their own, and each method has one cutoff for them and the slab. Atoms count as bonded within 1.22 times the sum of their covalent radii plus 0.1 Å, and hollows of different stacking aren't told apart. Wavenumbers are with the slab held still, so by the reduced mass the stretch of a bond to one of its atoms is too low, by up to about half where that atom is much the lighter.", "search": "The learned potential PET-MAD relaxed 112 starts, which were made by docking it at random sites. It then tried 96 changes to the lowest. Another learned potential relaxed 144 more starts. DFT relaxed 2 of the proposed structures.", "known_errors": ["Against 9 binding energies of H, O and small molecules on Ru, Rh and Ir, derived from measurements, the mean absolute error was 0.33 eV (29% of the mean size) in rev-vdW-DF2, 0.49 (43%) in r²SCAN+rVV10, 0.33 (29%) in optB88-vdW and 0.29 (25%) in RPBE. In rev-vdW-DF2, all of them were too strong. RPBE's error is mostly that of NH₃ and two alkanes, which it binds too weakly or not at all. In rev-vdW-DF2, 7 differences between them of over 0.2 eV (0.61 on average) were 25% off, and 100% had the right sign. So rev-vdW-DF2 missed our pass mark (0.2 eV and 25%, with differences under 50% off and 85% right in sign). Trends between faces are barely tested. No measured case had a halogen, a precursor or a large ligand, or was on Mo or a compound.", "No measured case had B, Si, P, a bare cluster or a C–C scission, and the error in an energy of formation grows with each atom.", "A random 75 early fragments were searched again, about three times as hard and from another seed. In rev-vdW-DF2 that found a state over 0.1 eV lower (3% of a mean formation energy) in 6 of them, by at most 0.8 eV. The larger ones among them had had about 50 to 65 starts on PET-MAD, where later ones have 112."], "first_starts_that_became_something_else_on_PET-MAD": {"CCCCC* + C*": 1}, "formation_energy_eV": {"reaction": "6 CH4(g) → ring-C6* + 12 H2(g)", "rev-vdW-DF2": 7.74, "r²SCAN+rVV10": 8.56, "optB88-vdW": 8.06, "RPBE": 9.66, "range": "1.92 eV, 23% of their mean size (0.82 eV without RPBE)", "signs": "agree"}, "formation_energy_per_atom_eV": {"rev-vdW-DF2": 1.29, "r²SCAN+rVV10": 1.43, "optB88-vdW": 1.34, "RPBE": 1.61}, "in_rev-vdW-DF2": {"bonded": "C to 3 Mo (×6)", "bonds_to_the_slab_Å": {"C1–Mo(s)": [2.19, 2.3, 2.3], "C2–Mo(s)": [2.19, 2.2, 2.34], "C3–Mo(s)": [2.19, 2.2, 2.34], "C4–Mo(s)": [2.19, 2.3, 2.3], "C5–Mo(s)": [2.19, 2.2, 2.34], "C6–Mo(s)": [2.19, 2.2, 2.34]}, "own_bonds_Å": {"C1–C2": 1.46, "C2–C3": 1.46, "C3–C4": 1.46, "C4–C5": 1.46, "C1–C6": 1.46, "C5–C6": 1.46}, "bader_charge_e": -2.86, "bader_charges_e": {"C1": -0.47, "C2": -0.48, "C3": -0.48, "C4": -0.47, "C5": -0.48, "C6": -0.48}, "work_function_eV": {"clean": 4.84, "with_it": 4.86}, "d_band_centre_of_the_bonded_atoms_when_clean_eV": -0.21, "largest_move_of_a_slab_atom_Å": 0.2, "wavenumbers_cm-1": "221 252 328 426 449 473 525 534 563 584 614 835 851 904 946 1037 1060 1103", "structure_Å": "C1 0.00 0.00 1.51; C2 0.14 1.45 1.51; C3 -1.04 2.29 1.51; C4 -2.36 1.67 1.51; C5 -2.51 0.22 1.51; C6 -1.32 -0.62 1.51; Mo(s) 1.67 0.74 0.11; Mo(s) -1.18 0.84 -0.13; Mo(s) -0.14 -1.82 0.11; Mo(s) 0.55 3.28 0.11; Mo(s) -2.23 3.49 0.11; Mo(s) -4.03 0.93 0.11; Mo(s) -2.91 -1.61 0.11"}, "run_times": ["a search for a fragment's poses with the learned potential PET-MAD (70 atoms): 250 s on 16 vCPUs (Intel Xeon).", "relaxations with a learned potential, and not DFT (70 atoms): 12 s on one shared H100.", "rev-vdW-DF2 relaxation of a slab, 3 runs (64 to 70 atoms): 29 to 709 s each on 16 vCPUs (AMD EPYC, Intel Xeon).", "rev-vdW-DF2 single point on a slab, with a search for lower electronic states, 3 runs (64 to 70 atoms): 19 to 263 s each on 16 vCPUs (AMD EPYC).", "r²SCAN+rVV10 single point on a slab, with a search for lower electronic states, 2 runs (64 to 70 atoms): 123 to 239 s each on 16 vCPUs (AMD EPYC, Intel Xeon).", "optB88-vdW single point on a slab, with a search for lower electronic states, 2 runs (64 to 70 atoms): 37 to 44 s each on 16 vCPUs (AMD EPYC).", "RPBE single point on a slab, with a search for lower electronic states, 2 runs (64 to 70 atoms): 32 to 45 s each on 16 vCPUs (AMD EPYC).", "rev-vdW-DF2 force constants of an adsorbate by finite differences in the DFT code (70 atoms): 709 s on 16 vCPUs (Intel Xeon)."]}